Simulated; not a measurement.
{"formula": "MgSiAs2", "space_group": "I-42d", "property": "Pockels effect", "method": {"name": "r²SCAN perturbation theory for χ⁽²⁾, the Raman tensors, the Born charges and the vibrations at Γ, in a clamped cell at 0 K and at low optical frequency", "program": "The DFT code, with our own scripts for combining those by Veithen, Gonze and Ghosez's formula", "known_error": "The error of these figures isn't known, since our tests against measurement counted no such run."}, "notes": ["The remaining notes are on the crystal's structure and ground state.", "The gap in r²SCAN is typically 20 to 30% too narrow, by our tests."], "caution": "Some of these results are doubtful; see the notes after them.", "structure": {"cell": {"a": 5.917, "c": 10.686}, "sites": [["Mg", "4a", 0, 0, 0], ["Si", "4b", 0, 0, 0.5], ["As", "8d", 0.2865, 0.25, 0.125]], "relaxed_in": "r²SCAN", "starting_structure": "a calculated one from the Materials Project"}, "values": {"largest_r_pm_per_V": null, "largest_n3r_pm_per_V": null, "largest_n3r_over_the_permittivity_along_the_field_pm_per_V": null}, "ground_state": {"method": "r²SCAN", "program": "dft", "energy_above_hull_meV_per_atom": 0, "magnetic_order": "none"}, "notes_on_the_results": {"notes": ["This run failed a check, so its figures are only in these notes, as calculated, and aren't given as values. The program's own bound on the numerical error of its third-order response, in r²SCAN, stayed over a quarter of the largest entry on the meshes that were tried.", "The electrons' response keeps r²SCAN's own gap, which is about 1.5 eV on its k-mesh, though a mesh can miss the band edges. The cell is clamped, as above its acoustic resonances, so the part that a piezoelectric strain adds is left out.", "r in pm/V, with its electrons' and its ions' parts in brackets, and x, y and z along a, b and c: r₆₃ = −2.78 (−3.33, +0.55), r₄₁ = −2.71 (−3.18, +0.47), and symmetry gives the rest.", "The largest coefficient for any polarisation of the light and direction of the field is 3.16 pm/V, for light polarised at θ = 55° from z and φ = 45° from x, and a field at θ = 53° from z and φ = 45° from x. The clamped permittivity along that field is 10.8.", "Of that coefficient, taken as positive, the electrons give +3.73 pm/V and the ions −0.58. The ions' largest parts come from the vibrations at 281 cm⁻¹ (−0.16 pm/V, with its kinetic energy 83% on Mg and 14% on As), 363 cm⁻¹ (−0.15 pm/V, with 71% on Si and 29% on As) and 286 cm⁻¹ (−0.10 pm/V, with 80% on Mg and 20% on As).", "The electrons' refractive index n at low frequency is 2.931 for light polarised across c and 2.997 along it. A field E changes the refractive index n by −n³rE/2.", "The product n³r reaches 81.2 pm/V, for about the same light and field as r.", "The ratio of n³r to the clamped permittivity along the field reaches 7.50 pm/V, for about the same light and field as r.", "The k-points, the basis and the real-space grids leave an error of up to about 46% of the largest entry of χ⁽²⁾ or of the Raman tensors. That is the program's own bound, whose part from the k-points was 2 to 25 times the true error in our tests."]}, "run_times": {"this_property": ["r²SCAN DFPT Raman tensors and χ⁽²⁾ with their ground state, 2 runs (8 atoms, 6×6×6 k-mesh for the field's response in a reduced basis): 10 min (4×4×4 k-mesh) and 11 min (6×6×6 k-mesh) on 16 vCPUs.", "r²SCAN DFPT Γ-point phonons, permittivity and Born charges with their ground state (8 atoms, 75 k-points, 144-point k-mesh for the field's response in a reduced basis): 3.8 min on 16 vCPUs (Intel Xeon).", "Together these used 6.8 vCPU-hours."]}}